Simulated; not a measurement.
{"formula": "NaAg2ZnF6", "space_group": "P2_1/c", "property": "electric field gradients and quadrupole couplings", "method": {"name": "r²SCAN", "program": "dft", "known_error": "In our tests on 74 crystals, none a known magnet or with a U, 83 quadrupole couplings lay typically 10% from the measured ones, but small ones can be far off, and in four salts with nearly degenerate d orbitals Fe's Mössbauer splittings were mostly 1.6 to 3 times too large."}, "notes": ["The gradients are for atoms at rest. Vzz is the tensor's principal value of largest size. A coupling is the size of eQVzz/h, for the isotope's tabulated quadrupole moment Q (Stone, IAEA, INDC(NDS)-0833, 2021). A site's number counts its element's sites in the structure's order.", "The gradients are those of the magnetic state, whose order, uneven filling of the orbitals or slight distortion can give a site a gradient or an asymmetry that the structure's symmetry forbids. Where it makes a site's atoms differ, the largest is given. An NQR line leaves out the hyperfine field of that order, which would split it.", "The remaining notes are on the crystal's structure and ground state.", "Without a U, r²SCAN can turn an insulating oxide or halide with moments into a metal.", "r²SCAN can give a metal moments that are too large, or that the real one lacks, and can choose the wrong order."], "caution": "Some of these results are doubtful; see the notes after them.", "values": {"sites": {"Na": {"Vzz_1e21_V_per_m2": -0.87, "asymmetry": 0.92, "Vzz_axis": "towards a neighbouring F", "isotope": "23Na", "quadrupole_coupling_size_MHz": 2.19, "highest_NQR_line_MHz": 1.24}, "Ag": {"Vzz_1e21_V_per_m2": -9.42, "asymmetry": 0.21}, "Zn": {"Vzz_1e21_V_per_m2": 3.9, "asymmetry": 0.39, "isotope": "67Zn", "quadrupole_coupling_size_MHz": 11.5, "highest_NQR_line_MHz": 3.36}, "F1": {"Vzz_1e21_V_per_m2": 3.29, "asymmetry": 0.63}, "F2": {"Vzz_1e21_V_per_m2": -4.92, "asymmetry": 0.48}, "F3": {"Vzz_1e21_V_per_m2": 8.95, "asymmetry": 0.65}}}, "structure": {"cell": {"a": 5.466, "b": 5.842, "c": 9.684, "beta": 123.4}, "sites": [["Na", "2a", 0, 0, 0], ["Ag", "4e", 0.2086, 0.0776, 0.7313], ["Zn", "2d", 0.5, 0, 0.5], ["F", "4e", 0.1503, 0.1881, 0.4381], ["F", "4e", 0.2326, 0.7245, 0.4115], ["F", "4e", 0.4172, 0.0801, 0.2655]], "relaxed_in": "r²SCAN", "starting_structure": "a calculated one from the Alexandria database"}, "ground_state": {"method": "r²SCAN", "program": "dft", "energy_above_hull_meV_per_atom": 28, "magnetic_order": "ferromagnetic", "kind_of_order_is_decided_in_this_method": false}, "notes_on_the_results": {"notes": ["At Ag, Zn, F1, F2 and F3, a coarser mesh of k-points may change the gradient by up to a quarter, or by 0.04 × 10²¹ V/m² where it is small.", "Where the asymmetry is near 1, Vzz's sign and axis say little.", "The remaining notes are on the crystal's structure and ground state.", "The magnetic order is undecided, since the lowest states are too close to rank with confidence."]}, "run_times": {"this_property": ["r²SCAN single point with electric field gradients, 2 runs (20 atoms, spin-polarised): 48 s (350 k-points) and 2.8 min (720 k-points) on 16 vCPUs (Intel Xeon)."]}}